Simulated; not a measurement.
{"formula": "C30H32N4O2S2", "space_group": "P-1", "property": "Bader charges", "method": {"name": "r²SCAN+rVV10, with Bader's analysis of the density", "program": "our DFT code", "known_error": "In our tests on over 100 crystals, our DFT code's and VASP's mean charges of an element differed by 0.01 e in the median, and by about 0.3 e at most, in perchlorates, where our DFT code's match a calculation with all the electrons."}, "notes": ["Sites are numbered by element in the order of the structure's list, and are given only where an element's atoms differ by 0.05 e or more.", "A Bader charge is not an oxidation state: in a salt it's usually smaller, and in an alloy it also counts how the atoms share the space.", "Our own script averages the atoms' charges, and gives any maximum of the density on a bond between two like atoms of a non-metal or metalloid to those atoms.", "The remaining notes are on the crystal's structure and ground state.", "In a crystal of molecules, the gap in r²SCAN+rVV10 was typically 35 to 45% narrower than by G₀W₀ in our tests."], "structure": {"cell": {"a": 7.732, "b": 9.207, "c": 9.783, "alpha": 97.84, "beta": 109.85, "gamma": 92.14}, "sites": [["C", "2i", 0.0615, 0.2487, 0.1969], ["C", "2i", 0.0743, 0.999, 0.0608], ["C", "2i", 0.1263, 0.3474, 0.3268], ["C", "2i", 0.1342, 0.1117, 0.1906], ["C", "2i", 0.1699, 0.3047, 0.8014], ["C", "2i", 0.2016, 0.4363, 0.919], ["C", "2i", 0.2127, 0.8337, 0.5424], ["C", "2i", 0.2315, 0.9445, 0.6594], ["C", "2i", 0.2707, 0.0844, 0.3187], ["C", "2i", 0.2882, 0.7016, 0.5674], ["C", "2i", 0.3256, 0.9204, 0.8019], ["C", "2i", 0.3265, 0.1904, 0.4438], ["C", "2i", 0.3845, 0.6775, 0.7107], ["C", "2i", 0.4012, 0.788, 0.8291], ["C", "2i", 0.4057, 0.5038, 0.169], ["H", "2i", 0.0439, 0.7216, 0.8982], ["H", "2i", 0.076, 0.3291, 0.6971], ["H", "2i", 0.0708, 0.4537, 0.3331], ["H", "2i", 0.0774, 0.456, 0.9452], ["H", "2i", 0.1084, 0.2093, 0.8293], ["H", "2i", 0.1577, 0.9059, 0.0668], ["H", "2i", 0.1427, 0.8513, 0.4304], ["H", "2i", 0.1737, 0.048, 0.6389], ["H", "2i", 0.2495, 0.5366, 0.8897], ["H", "2i", 0.2991, 0.2775, 0.7862], ["H", "2i", 0.281, 0.6186, 0.4752], ["H", "2i", 0.3343, 0.9813, 0.32], ["H", "2i", 0.3396, 1.0052, 0.8946], ["H", "2i", 0.4022, 0.4623, 0.6273], ["H", "2i", 0.4328, 0.1718, 0.5441], ["H", "2i", 0.4705, 0.7715, 0.9411], ["O", "2i", 0.3441, 0.4036, 0.0485], ["N", "2i", 0.2579, 0.3214, 0.4496], ["N", "2i", 0.4578, 0.5397, 0.7212], ["S", "2i", 0.3239, 0.6687, 0.1864]], "relaxed_in": "r²SCAN+rVV10", "starting_structure": "a measured one from the Crystallography Open Database"}, "values": {"mean_charges_e": {"C": 0.17, "H": 0.08, "O": -1.16, "N": -1.32, "S": -0.02}, "charges_of_unlike_sites_e": {"C1": -0.03, "C2": -0.04, "C3": 0.54, "C4": 0.0, "C5": -0.02, "C6": 0.43, "C7": -0.03, "C8": -0.03, "C9": -0.04, "C10": -0.03, "C11": -0.04, "C12": 0.55, "C13": 0.35, "C14": -0.02, "C15": 0.9, "H1": 0.07, "H2": 0.03, "H3": 0.05, "H4": 0.05, "H5": 0.02, "H6": 0.06, "H7": 0.05, "H8": 0.05, "H9": 0.05, "H10": 0.04, "H11": 0.07, "H12": 0.06, "H13": 0.05, "H14": 0.51, "H15": 0.08, "H16": 0.09}, "mean_basin_volumes_Å3": {"C": 10.2, "H": 6.0, "O": 12.7, "N": 14.5, "S": 31.1}}, "ground_state": {"method": "r²SCAN+rVV10", "program": "our DFT code", "energy_above_hull_meV_per_atom": 184, "magnetic_order": "none"}, "notes_on_the_results": {"notes": ["The remaining notes are on the crystal's structure and ground state.", "Its volume ends 6% smaller than in the measured structure from which it began. The calculation leaves out thermal and zero-point expansion."]}, "run_times": {"this_property": ["Our DFT code, r²SCAN+rVV10 single point with Bader charges (70 atoms, 75 k-points): 63 s on 16 vCPUs (Intel Xeon)."]}}